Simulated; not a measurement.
{"formula": "C28H22Cl2N4O8Re2", "space_group": "P-1", "property": "electric field gradients and quadrupole couplings", "method": {"name": "r²SCAN+rVV10", "program": "dft", "known_error": "In our tests on 74 crystals, 83 quadrupole couplings of various elements lay typically 10% from the measured ones, and within 25% four times in five, though small ones can be far off."}, "notes": ["The gradients are for atoms at rest. Vzz is the tensor's principal value of largest size. A coupling is the size of eQVzz/h, for the isotope's tabulated quadrupole moment Q (Stone, IAEA, INDC(NDS)-0833, 2021). A site's number counts its element's sites in the structure's order. The gradients are calculated with harder PAW data than usual, which can change the gradients at elements other than Re by about a tenth.", "Spin–orbit coupling is left out, which can move the gradients at and beside Re. In our tests it moved some heavy elements' by next to nothing, and Bi's in Bi₂Se₃ by over half.", "Our tests had no ²H, and no ¹⁴N in a molecule. Where water or a CH₃, NH₃ or NH₄ group turns, a measured coupling is an average, and can be far smaller.", "The remaining notes are on the crystal's structure and ground state.", "In a crystal of molecules, the gap in r²SCAN+rVV10 was typically 35 to 45% narrower than by G₀W₀ in our tests."], "caution": "Some of these results are doubtful; see the notes after them.", "values": {"sites": {"N1": {"Vzz_1e21_V_per_m2": 3.95, "asymmetry": 0.64, "isotope": "14N", "quadrupole_coupling_size_MHz": 1.95, "highest_NQR_line_MHz": 1.78}, "N2": {"Vzz_1e21_V_per_m2": -5.52, "asymmetry": 0.09, "isotope": "14N", "quadrupole_coupling_size_MHz": 2.73, "highest_NQR_line_MHz": 2.11}, "H1": {"Vzz_1e21_V_per_m2": 2.6, "asymmetry": 0.08, "isotope": "2H", "quadrupole_coupling_size_MHz": 0.18, "highest_NQR_line_MHz": 0.139}, "H2": {"Vzz_1e21_V_per_m2": 2.6, "asymmetry": 0.05, "isotope": "2H", "quadrupole_coupling_size_MHz": 0.179, "highest_NQR_line_MHz": 0.137}, "H3": {"Vzz_1e21_V_per_m2": 2.76, "asymmetry": 0.05, "isotope": "2H", "quadrupole_coupling_size_MHz": 0.191, "highest_NQR_line_MHz": 0.146}, "H4": {"Vzz_1e21_V_per_m2": 2.54, "asymmetry": 0.05, "isotope": "2H", "quadrupole_coupling_size_MHz": 0.175, "highest_NQR_line_MHz": 0.133}, "H5": {"Vzz_1e21_V_per_m2": 2.63, "asymmetry": 0.07, "isotope": "2H", "quadrupole_coupling_size_MHz": 0.181, "highest_NQR_line_MHz": 0.139}, "H6": {"Vzz_1e21_V_per_m2": 2.79, "asymmetry": 0.05, "isotope": "2H", "quadrupole_coupling_size_MHz": 0.193, "highest_NQR_line_MHz": 0.147}, "H7": {"Vzz_1e21_V_per_m2": 2.72, "asymmetry": 0.08, "isotope": "2H", "quadrupole_coupling_size_MHz": 0.188, "highest_NQR_line_MHz": 0.145}, "H8": {"Vzz_1e21_V_per_m2": 2.68, "asymmetry": 0.03, "isotope": "2H", "quadrupole_coupling_size_MHz": 0.185, "highest_NQR_line_MHz": 0.14}, "H9": {"Vzz_1e21_V_per_m2": 2.77, "asymmetry": 0.05, "isotope": "2H", "quadrupole_coupling_size_MHz": 0.191, "highest_NQR_line_MHz": 0.146}, "H10": {"Vzz_1e21_V_per_m2": 2.73, "asymmetry": 0.06, "isotope": "2H", "quadrupole_coupling_size_MHz": 0.189, "highest_NQR_line_MHz": 0.144}, "H11": {"Vzz_1e21_V_per_m2": 2.72, "asymmetry": 0.04, "isotope": "2H", "quadrupole_coupling_size_MHz": 0.188, "highest_NQR_line_MHz": 0.143}, "Re": {"Vzz_1e21_V_per_m2": 10.2, "asymmetry": 0.95, "Vzz_axis": "towards a neighbouring C", "isotope": "187Re", "quadrupole_coupling_size_MHz": 477, "highest_NQR_line_MHz": 127}, "C1": {"Vzz_1e21_V_per_m2": -3.36, "asymmetry": 0.72}, "C2": {"Vzz_1e21_V_per_m2": -7.41, "asymmetry": 0.04}, "C3": {"Vzz_1e21_V_per_m2": -7.01, "asymmetry": 0.03}, "C4": {"Vzz_1e21_V_per_m2": -2.4, "asymmetry": 0.97}, "C5": {"Vzz_1e21_V_per_m2": 5.9, "asymmetry": 0.28}, "C6": {"Vzz_1e21_V_per_m2": 3.3, "asymmetry": 0.4}, "C7": {"Vzz_1e21_V_per_m2": 4.0, "asymmetry": 0.15}, "C8": {"Vzz_1e21_V_per_m2": -7.27, "asymmetry": 0.03}, "C9": {"Vzz_1e21_V_per_m2": 3.91, "asymmetry": 0.77}, "C10": {"Vzz_1e21_V_per_m2": 4.7, "asymmetry": 0.06}, "C11": {"Vzz_1e21_V_per_m2": 4.04, "asymmetry": 0.08}, "C12": {"Vzz_1e21_V_per_m2": 3.7, "asymmetry": 0.14}, "C13": {"Vzz_1e21_V_per_m2": 3.77, "asymmetry": 0.1}, "C14": {"Vzz_1e21_V_per_m2": 3.84, "asymmetry": 0.05}, "O1": {"Vzz_1e21_V_per_m2": 0.58, "asymmetry": 0.79, "isotope": "17O", "quadrupole_coupling_size_MHz": 0.36, "highest_NQR_line_MHz": 0.099}, "O2": {"Vzz_1e21_V_per_m2": 15.2, "asymmetry": 0.67, "isotope": "17O", "quadrupole_coupling_size_MHz": 9.42, "highest_NQR_line_MHz": 2.63}, "O3": {"Vzz_1e21_V_per_m2": 1.04, "asymmetry": 0.52, "isotope": "17O", "quadrupole_coupling_size_MHz": 0.641, "highest_NQR_line_MHz": 0.184}, "O4": {"Vzz_1e21_V_per_m2": -0.56, "asymmetry": 0.82, "isotope": "17O", "quadrupole_coupling_size_MHz": 0.35, "highest_NQR_line_MHz": 0.095}, "Cl": {"Vzz_1e21_V_per_m2": 13.6, "asymmetry": 0.06, "isotope": "35Cl", "quadrupole_coupling_size_MHz": 26.8, "highest_NQR_line_MHz": 13.4}}}, "structure": {"cell": {"a": 7.852, "b": 8.017, "c": 12.156, "alpha": 76.85, "beta": 78.39, "gamma": 89.33}, "sites": [["N", "2i", 0.0392, 0.0069, 0.2395], ["N", "2i", 0.205, 0.1201, 0.5771], ["H", "2i", 0.119, 0.374, 0.1073], ["H", "2i", 0.1584, 0.0975, 0.0638], ["H", "2i", 0.1592, 0.7303, 0.5237], ["H", "2i", 0.304, 0.0404, 0.1589], ["H", "2i", 0.294, 0.333, 0.182], ["H", "2i", 0.301, 0.6302, 0.8724], ["H", "2i", 0.3617, 0.3236, 0.4736], ["H", "2i", 0.3799, 0.8666, 0.3447], ["H", "2i", 0.3848, 0.7872, 0.0067], ["H", "2i", 0.4172, 0.3406, 0.8654], ["H", "2i", 0.4798, 0.1683, 0.3211], ["Re", "2i", 0.1056, 0.2331, 0.7254], ["C", "2i", 0.0193, 0.8934, 0.6931], ["C", "2i", 0.023, 0.2952, 0.8687], ["C", "2i", 0.0632, 0.632, 0.3417], ["C", "2i", 0.1503, 0.956, 0.5894], ["C", "2i", 0.1723, 0.2826, 0.1711], ["C", "2i", 0.1804, 0.1008, 0.149], ["C", "2i", 0.2081, 0.8607, 0.5085], ["C", "2i", 0.2655, 0.4253, 0.6785], ["C", "2i", 0.3203, 0.1926, 0.4816], ["C", "2i", 0.3285, 0.9369, 0.4098], ["C", "2i", 0.3845, 0.1053, 0.3963], ["C", "2i", 0.3885, 0.5728, 0.9279], ["C", "2i", 0.435, 0.6612, 0.0042], ["C", "2i", 0.4534, 0.4115, 0.9237], ["O", "2i", 0.0215, 0.671, 0.0427], ["O", "2i", 0.0478, 0.2639, 0.2821], ["O", "2i", 0.1679, 0.5495, 0.3817], ["O", "2i", 0.3657, 0.5399, 0.6484], ["Cl", "2i", 0.3171, 0.0431, 0.8173]], "relaxed_in": "r²SCAN+rVV10", "starting_structure": "a measured one from the Crystallography Open Database"}, "ground_state": {"method": "r²SCAN+rVV10", "program": "dft", "energy_above_hull_meV_per_atom": 229, "magnetic_order": "none"}, "notes_on_the_results": {"notes": ["By Löwdin's projections, Re's d orbitals hold 5.82 electrons, and dxy + dx²−y² − (dxz + dyz)/2 − dz² is −0.01, with z along the axis of Vzz. These counts move charge from anions to cations, so they compare only between sites with like neighbours, and to about 0.03 electron. A positive imbalance makes Vzz more positive, but uneven p orbitals, which aren't counted, often outweigh it.", "Where the asymmetry is near 1, Vzz's sign and axis say little."]}, "run_times": {"this_property": ["r²SCAN+rVV10 single point with electric field gradients (66 atoms, 72 k-points, 800 eV cutoff): 1.9 min on 16 vCPUs (AMD EPYC).", "r²SCAN+rVV10 single point (66 atoms, 72 k-points): 53 s on 16 vCPUs (AMD EPYC).", "Together these used 44 vCPU-minutes."]}}